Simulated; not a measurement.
{"formula": "GdTeBr", "space_group": "Pmmn", "property": "band gap", "method": {"name": "HSE06, without phonons or spin–orbit coupling, but for the values that name the coupling", "program": "dft", "known_error": "In our tests on 150 semiconductors to which it gave 1 to 4 eV, HSE06 missed the measured gap by 0.3 eV on average, and was up to about 1 eV too narrow in ionic ones."}, "notes": ["Whether the gap is direct is judged in the zone of the magnetic cell, which is twice as large as the crystal's primitive cell and folds its bands.", "That is with the moments along c, and is only an estimate, since a magnet's band edges may be other states in the two methods.", "The remaining notes are on the crystal's structure and ground state.", "r²SCAN+rVV10 can choose the wrong magnetic order, or give one to a crystal that really has none."], "values": {"band_gap_eV": 2.08, "gap_type": "indirect", "least_direct_gap_eV": 2.21, "band_gap_with_spin_orbit_eV": 1.93}, "structure": {"origin_choice": 2, "cell": {"a": 4.27, "b": 6.119, "c": 8.14}, "sites": [["Gd", "2a", 0.25, 0.25, 0.1525], ["Te", "2b", 0.25, 0.75, 0.1252], ["Br", "2b", 0.25, 0.75, 0.6172]], "relaxed_in": "r²SCAN+rVV10", "starting_structure": "a calculated one, made by putting other elements into a structure from the Materials Project or the Crystallography Open Database and relaxing it with the learned potential PET-OMat"}, "ground_state": {"method": "r²SCAN+rVV10", "program": "dft", "energy_above_hull_meV_per_atom": 30, "band_gap_eV": 1.66, "band_gap_with_spin_orbit_eV": 1.51, "magnetic_order": "antiferromagnetic"}, "notes_on_the_results": {"notes": ["The gap with spin–orbit coupling is HSE06's, less the 0.15 eV that the coupling takes from the gap in r²SCAN+rVV10 on this structure."]}, "run_times": {"this_property": ["HSE06 single point with band energies (12 atoms, 3×3×3 k-mesh, bands at 8 k-points, spin-polarised): 85 s on 16 vCPUs (Intel Xeon).", "PBEsol+U single point (12 atoms, 8 k-points, spin-polarised): 13 s on 4 vCPUs (Intel Xeon).", "HSE06 single point (12 atoms, 3×3×3 k-mesh, spin-polarised): 43 s on 16 vCPUs (Intel Xeon).", "Together these used 35 vCPU-minutes."]}}